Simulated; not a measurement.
{"formula": "Mg2SeS", "space_group": "P3m1", "property": "surface energy and band edges", "of": {"face": "(0 1 -1 1)", "terminations": ["Se, with Mg at 1.47 Å beneath it as cut", "S, with Mg at 0.71 Å beneath it as cut"]}, "method": {"name": "r²SCAN on a slab", "program": "dft"}, "notes": ["The cut breaks 6.4 Mg–Se (2.54 to 2.58 Å) and 3.2 Mg–S (2.48 Å) bonds per nm², for the two new faces together.", "The slab's two sides differ, so its energy and stress are their means, and any pair of numbers is in the order of the terminations.", "The slab is bare and stoichiometric. A learned potential (PET-OMat) chose its cut.", "The remaining notes are on the crystal's structure and ground state.", "The gap in r²SCAN is typically 20 to 30% too narrow, by our tests."], "caution": "Some of these results are doubtful; see the notes after them.", "values": {"mean_surface_energy_J_per_m2": null, "ionisation_energy_eV": null, "electron_affinity_eV": null}, "structure": {"cell": {"a": 4.123, "c": 6.64}, "sites": [["Mg", "1a", 0, 0, 0], ["Mg", "1b", "1/3", "2/3", 0.4769], ["Se", "1a", 0, 0, 0.6111], ["S", "1b", "1/3", "2/3", 0.1073]], "relaxed_in": "r²SCAN", "starting_structure": "a calculated one from the Open Quantum Materials Database", "slab": {"atoms": 28, "thickness_A": 22.0, "surface_cell": {"a": 4.12, "b": 7.82, "gamma": 105.3}}}, "ground_state": {"method": "r²SCAN", "program": "dft", "energy_above_hull_meV_per_atom": 21, "magnetic_order": "none"}, "notes_on_the_results": {"notes": ["As cut, the slab has an electric field inside, from a polar cut or from charge that passes between its sides, and it wasn't relaxed. Another termination of this face needn't have one. Such a field tilts a slab's levels, and makes its energy depend on its thickness. So its figures are unreliable, and none is given as a value."], "on_the_method": {"known_error": "None applies, since it gives no value."}}, "run_times": {"this_property": ["The learned potential PET-OMat, first guess at the structure, which DFT may not use (4 atoms): 13 s on 4 vCPUs (AMD EPYC).", "The learned potential PET-OMat, screening and relaxations of candidate slabs, 4 runs (at most 128 atoms): from 37 s (1 face) to 3.4 min (12 faces) on 16 vCPUs (AMD EPYC), summing to 6.2 min.", "r²SCAN relaxation in a fixed cell, 4 runs (cell with vacuum): from 14 s (16 atoms, 12 k-points, 4 steps) to 30 s (40 atoms, 9 k-points, 4 steps) on 16 vCPUs (AMD EPYC), summing to 79 s.", "r²SCAN single point, 14 runs: from 7 s (4 atoms, 144 k-points) to 76 s (4 atoms, 2,058 k-points) on 4 vCPUs (AMD EPYC), summing to 8.2 min.", "r²SCAN single point, 5 runs (cell with vacuum): from 23 s (40 atoms, 12 k-points) to 2.2 min (40 atoms, 56 k-points) on 16 vCPUs (AMD EPYC), summing to 5.8 min.", "r²SCAN single point with band energies, 2 runs (cell with vacuum): 28 s (24 atoms, 20 k-points, bands at 26 k-points) and 50 s (40 atoms, 12 k-points, bands at 20 k-points) on 16 vCPUs (AMD EPYC).", "r²SCAN single point with band energies, 2 runs (4 atoms, bands at 1 k-point): 5 s (75 k-points) and 6 s (100 k-points) on 4 vCPUs (AMD EPYC).", "HSE06 single point with band energies (4 atoms, 75 k-points, bands at 1 k-point): 9 s on 16 vCPUs (AMD EPYC).", "HSE06 single point, 2 runs (cell with vacuum): 17 s (16 atoms, 6 k-points) and 29 s (28 atoms, 4 k-points) on 16 vCPUs (AMD EPYC).", "Together these used 4.7 vCPU-hours.", "These runs were for 5 cuts of its faces together."]}}